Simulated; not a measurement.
{"material": "amorphous SiO₂/largely crystalline HfO₂ with an oxide layer of 75% Lu and 25% Ho", "family": "dipole layers between amorphous silica and largely crystalline hafnia", "design": {"dopant": "Ho", "codopant": "Lu", "share": 75}, "added_cations_1e14_per_cm2": {"Ho": 1.81, "Lu": 5.44}, "method": "Learned potentials made this structure. NEP89 quenched the two films, and PET-MAD relaxed them, and then, with every mass set to 25 u, melted the middle of the stack at 5000 K, held it at 3200 K for 4.5 ps, cooled it to 1400 K in 9 ps and then to 100 K, and relaxed it. r²SCAN in our DFT code at 500 eV (PAW, Γ point, dipole correction) then relaxed it for up to 12 steps, towards 0.12 eV/Å. Atoms tagged 0 stayed where the potentials put them, and those tagged 2 moved as one body. The undoped stacks' and crystalline oxides' values were calculated beforehand in our DFT code, with the same PAW files. A threshold shift is the vacuum step of a blank, which is the same stack with a layer of HfO₂, less this stack's. The learned potential is poor for open 4f shells, so it melted Y in place of Ho, and only the DFT relaxation tells the two apart. There Ho is trivalent, with its 4f electrons held in the core, so their levels are left out of the gap.", "check_against_measurements": "This method missed its check: for six elements, differences between mean shifts were 0.32 V off, where 0.25 was allowed and predicting no change gives 0.44. That supports a large change's direction, and not its size. The other quantities are unchecked. No measured shift was compared for Ho. No measured shift was compared for Lu.", "limits": "There is no silicon channel, gate metal or fixed charge, and the layer was put at the interface by hand. The potentials have no explicit long-range electrostatics. PET-MAD's energies favour large dipoles more than r²SCAN's do, so it probably exaggerates differences between layers. The slab's free faces can set its gap. The melt's height is fixed by an assumed volume for each oxide, which the added thickness mostly repeats.", "note": "This is one small glass. Its step scatters from glass to glass by 0.6 to 1.2 V, depending on the layer, so only the mean of many is a prediction. A state's shares are as our DFT code divides it among the atoms, and another division would give other shares.", "caution": "Some of these results are doubtful; see the notes after them.", "zero_of_the_shifts": "The blank only adds HfO₂ to HfO₂, which should shift nothing, yet its vacuum step lies 0.26 ± 0.05 V from that of the stack with no layer, for an unknown cause. So the zero of these shifts is unsure by about that much, and those from the blank were mostly more negative than the measured ones. This layer's mean shift is negative from the blank and positive from the stack with no layer, so the calculation doesn't show which way it moves a threshold.", "threshold_shift_of_all_cells_V": {"mean": -0.136, "standard_error": 0.077, "cells": 128, "mean_from_the_stack_with_no_layer": 0.129}, "r2SCAN": {"vacuum_step_hafnia_less_silica_eV": 0.008, "slab_gap_eV": 3.409, "highest_filled_state_shares": {"O": 0.94, "Si": 0.0, "Hf": 0.04, "Lu": 0.02, "Ho": 0.0}, "lowest_empty_state_shares": {"O": 0.58, "Si": 0.15, "Hf": 0.0, "Lu": 0.06, "Ho": 0.21}, "threshold_shift_V": -1.39, "largest_force_left_eV_per_angstrom": 0.044, "dopants": {"Ho": {"effective_coordination_number": 5.53, "oxygen_bond_angstrom": 2.264, "share_of_its_oxygens_on_Si": 0.67, "share_of_its_oxygens_on_Hf": 0.33}, "Lu": {"effective_coordination_number": 4.92, "oxygen_bond_angstrom": 2.188, "share_of_its_oxygens_on_Si": 0.5, "share_of_its_oxygens_on_Hf": 0.54}}, "Si_O_Si_bridges": 40, "oxygens_on_one_Si": 16, "O_O_bonds": 0}, "structure_from_the_learned_potentials": {"cell_angstrom": [10.5, 10.5, 29.0], "elements": "O O O O O O O O Si O Si O O O Si O Si O O Si O Si O O Si Si Si O O O Si O O O Si O Si O O O Si O O O O O O O O Si Si Si Si O Si O O O O Si O O Si O Si O Si O O O Si Si Hf O O Hf Hf O O O O Hf O O O O O Hf O Hf O O O O Hf O O Hf O Hf O Hf O O O O O O Hf O O O O Hf Hf Hf O Hf O O Hf O O O Hf O Hf O O O Hf Hf O O Hf O Hf O O O Hf O Hf O O Lu O O O Ho O O Ho O Lu O Lu O Lu Lu O Lu O O", "tags": "00101010110110110010100000011110010101010110100010100010111100111010101121212222121221211112112121121212221122221211212211212212212211211112121111111111111111111111", "positions_angstrom": [[5.346, 7.885, 5.5], [6.791, 5.822, 5.901], [4.274, 4.788, 12.274], [0.037, 2.566, 6.716], [4.187, 8.478, 9.993], [3.437, 4.273, 8.135], [0.744, 3.344, 12.104], [1.665, 0.792, 5.748], [5.178, 9.125, 13.988], [6.093, 0.451, 10.112], [1.586, 2.216, 6.51], [7.36, 5.386, 9.906], [10.351, 8.101, 10.846], [2.336, 8.826, 7.246], [7.285, 10.196, 9.339], [1.645, 3.569, 9.721], [7.77, 0.373, 6.349], [4.191, 5.452, 5.876], [7.766, 1.987, 13.568], [1.474, 7.513, 7.723], [4.049, 2.249, 9.898], [8.383, 5.905, 6.17], [7.542, 0.557, 7.944], [5.347, 9.317, 7.696], [9.937, 8.491, 5.96], [5.214, 8.133, 8.811], [2.143, 9.734, 5.885], [10.118, 1.55, 14.946], [5.988, 7.943, 14.737], [2.974, 10.417, 11.881], [8.171, 5.384, 14.182], [5.153, 6.782, 7.896], [8.458, 3.424, 8.036], [1.467, 10.303, 15.337], [2.932, 2.97, 8.95], [4.817, 8.613, 12.496], [5.375, 6.476, 6.299], [0.03, 0.043, 12.176], [8.534, 5.994, 7.795], [2.385, 7.905, 11.741], [9.028, 3.075, 6.538], [6.503, 3.064, 10.567], [9.809, 4.747, 9.925], [8.937, 9.77, 6.05], [1.134, 5.717, 11.345], [9.098, 7.178, 5.424], [3.725, 9.862, 5.444], [1.899, 6.135, 6.943], [8.748, 10.074, 10.078], [8.52, 4.809, 8.906], [3.58, 9.001, 11.501], [2.922, 4.879, 6.704], [5.168, 9.394, 6.068], [10.449, 7.977, 7.415], [9.6, 9.576, 11.402], [0.84, 8.941, 5.181], [6.8, 8.515, 9.432], [3.327, 7.456, 16.367], [7.152, 7.577, 17.352], [7.205, 3.078, 17.332], [6.382, 10.398, 5.635], [2.355, 1.893, 7.896], [1.285, 7.246, 10.821], [5.351, 1.661, 12.308], [6.249, 1.375, 13.634], [8.192, 1.866, 5.841], [5.473, 1.878, 10.662], [2.261, 3.598, 5.912], [1.694, 7.22, 9.27], [8.988, 4.465, 5.686], [0.631, 4.222, 10.781], [8.835, 2.505, 14.743], [3.934, 2.398, 23.394], [0.875, 8.115, 20.169], [2.645, 4.151, 23.764], [0.362, 5.422, 18.896], [1.269, 4.15, 22.294], [0.147, 9.4, 21.997], [7.926, 5.893, 21.803], [7.921, 9.395, 21.803], [2.93, 1.624, 17.208], [3.931, 9.398, 23.394], [1.395, 9.551, 17.771], [5.4, 5.899, 21.996], [5.085, 7.648, 23.815], [7.273, 4.693, 17.298], [2.673, 9.398, 21.811], [5.578, 2.432, 19.567], [3.99, 9.638, 18.175], [2.166, 5.751, 16.418], [1.923, 0.711, 20.024], [7.891, 7.647, 23.755], [6.02, 0.643, 20.187], [6.282, 4.185, 20.238], [1.268, 7.651, 22.296], [0.037, 1.751, 18.184], [2.64, 0.648, 23.765], [3.957, 2.676, 15.889], [9.344, 6.964, 19.053], [3.937, 5.898, 23.392], [0.277, 6.438, 17.035], [6.52, 4.149, 22.289], [5.32, 6.245, 18.554], [10.331, 7.651, 23.819], [5.087, 4.148, 23.816], [2.643, 7.651, 23.767], [1.738, 5.606, 14.586], [3.955, 7.822, 20.12], [9.179, 9.398, 23.386], [2.676, 5.902, 21.81], [0.149, 2.4, 21.998], [5.395, 9.4, 21.999], [7.132, 7.812, 20.211], [9.181, 2.399, 23.387], [3.904, 5.783, 19.868], [0.002, 0.207, 16.724], [5.083, 0.649, 23.818], [2.464, 9.309, 19.621], [7.89, 0.651, 23.752], [10.33, 0.649, 23.816], [9.137, 7.681, 17.098], [3.772, 3.477, 19.44], [7.892, 4.151, 23.764], [9.194, 4.382, 19.42], [6.512, 0.65, 22.286], [7.923, 2.407, 21.803], [2.972, 9.401, 16.454], [0.152, 5.901, 22.003], [10.334, 4.147, 23.818], [6.618, 4.945, 14.39], [1.266, 0.65, 22.294], [9.181, 5.897, 23.389], [9.446, 0.442, 20.339], [9.335, 9.28, 15.741], [6.515, 7.65, 22.286], [2.34, 6.08, 18.825], [2.051, 2.513, 18.819], [1.382, 4.1, 17.554], [8.039, 2.365, 16.162], [2.675, 2.396, 21.812], [9.443, 2.337, 19.813], [5.397, 2.4, 21.998], [9.324, 8.972, 20.115], [1.031, 3.813, 20.136], [8.441, 8.799, 12.26], [2.44, 4.369, 13.135], [7.678, 2.371, 18.752], [8.566, 6.694, 15.084], [2.728, 2.547, 14.285], [8.262, 7.085, 10.806], [6.444, 10.234, 13.815], [5.488, 1.962, 14.887], [5.768, 6.093, 16.216], [4.047, 9.88, 14.799], [1.588, 0.849, 13.425], [5.622, 2.62, 17.475], [7.505, 5.768, 19.363], [9.132, 4.082, 14.408], [8.007, 8.646, 14.294], [6.226, 4.52, 12.052], [9.296, 9.449, 18.177], [5.636, 8.437, 18.898], [8.107, 5.871, 12.585], [3.973, 4.655, 16.156]]}, "structure_after_r2SCAN": {"cell_angstrom": [10.5, 10.5, 29.0], "elements": "O O O O O O O O Si O Si O O O Si O Si O O Si O Si O O Si Si Si O O O Si O O O Si O Si O O O Si O O O O O O O O Si Si Si Si O Si O O O O Si O O Si O Si O Si O O O Si Si Hf O O Hf Hf O O O O Hf O O O O O Hf O Hf O O O O Hf O O Hf O Hf O Hf O O O O O O Hf O O O O Hf Hf Hf O Hf O O Hf O O O Hf O Hf O O O Hf Hf O O Hf O Hf O O O Hf O Hf O O Lu O O O Ho O O Ho O Lu O Lu O Lu Lu O Lu O O", "tags": "00101010110110110010100000011110010101010110100010100010111100111010101121212222121221211112112121121212221122221211212211212212212211211112121111111111111111111111", "positions_angstrom": [[5.346, 7.885, 5.5], [6.791, 5.822, 5.901], [4.304, 4.906, 11.986], [0.037, 2.566, 6.716], [4.121, 8.508, 9.904], [3.437, 4.273, 8.135], [0.758, 3.32, 12.063], [1.665, 0.792, 5.748], [5.159, 9.269, 13.821], [6.105, 0.424, 10.09], [1.586, 2.216, 6.51], [7.35, 5.398, 9.872], [10.379, 8.096, 10.799], [2.336, 8.826, 7.246], [7.28, 10.173, 9.303], [1.628, 3.564, 9.691], [7.77, 0.373, 6.349], [4.191, 5.452, 5.876], [7.745, 2.129, 13.333], [1.474, 7.513, 7.723], [4.063, 2.237, 9.833], [8.383, 5.905, 6.17], [7.542, 0.557, 7.944], [5.347, 9.317, 7.696], [9.937, 8.491, 5.96], [5.214, 8.133, 8.811], [2.143, 9.734, 5.885], [10.106, 1.699, 14.67], [5.915, 8.044, 14.543], [2.87, 10.508, 11.656], [8.126, 5.495, 14.003], [5.153, 6.782, 7.896], [8.458, 3.424, 8.036], [1.414, 10.44, 15.053], [2.932, 2.97, 8.95], [4.797, 8.782, 12.33], [5.375, 6.476, 6.299], [-0.013, 0.14, 11.979], [8.534, 5.994, 7.795], [2.39, 7.941, 11.718], [9.028, 3.075, 6.538], [6.54, 3.046, 10.402], [9.807, 4.768, 9.916], [8.937, 9.77, 6.05], [1.157, 5.708, 11.304], [9.098, 7.178, 5.424], [3.725, 9.862, 5.444], [1.899, 6.135, 6.943], [8.792, 10.008, 9.899], [8.52, 4.809, 8.906], [3.516, 9.094, 11.382], [2.922, 4.879, 6.704], [5.168, 9.394, 6.068], [10.449, 7.977, 7.415], [9.618, 9.594, 11.262], [0.84, 8.941, 5.181], [6.787, 8.495, 9.417], [3.268, 7.58, 16.082], [7.096, 7.727, 17.064], [7.149, 3.204, 17.063], [6.382, 10.398, 5.635], [2.355, 1.893, 7.896], [1.309, 7.246, 10.806], [5.319, 1.736, 12.184], [6.252, 1.48, 13.483], [8.192, 1.866, 5.841], [5.495, 1.884, 10.56], [2.261, 3.598, 5.912], [1.709, 7.196, 9.256], [8.988, 4.465, 5.686], [0.625, 4.218, 10.756], [8.815, 2.64, 14.509], [3.842, 2.501, 23.06], [0.81, 8.177, 19.847], [2.553, 4.254, 23.43], [0.3, 5.595, 18.641], [1.176, 4.253, 21.961], [0.054, 9.504, 21.664], [7.834, 5.997, 21.47], [7.828, 9.498, 21.469], [2.841, 1.738, 16.935], [3.839, 9.501, 23.061], [1.308, 9.634, 17.473], [5.307, 6.002, 21.663], [4.993, 7.752, 23.482], [7.201, 4.816, 16.997], [2.58, 9.502, 21.478], [5.484, 2.54, 19.278], [3.895, 9.787, 17.881], [2.106, 5.874, 16.168], [1.806, 0.799, 19.716], [7.798, 7.75, 23.422], [5.918, 0.724, 19.839], [6.168, 4.318, 19.912], [1.176, 7.754, 21.962], [-0.042, 1.869, 17.905], [2.548, 0.752, 23.432], [3.936, 2.793, 15.68], [9.256, 7.11, 18.773], [3.844, 6.001, 23.058], [0.237, 6.59, 16.784], [6.428, 4.253, 21.956], [5.252, 6.374, 18.22], [10.239, 7.754, 23.486], [4.995, 4.252, 23.483], [2.55, 7.754, 23.434], [1.674, 5.779, 14.324], [3.903, 7.939, 19.8], [9.087, 9.501, 23.053], [2.584, 6.005, 21.477], [0.057, 2.504, 21.664], [5.303, 9.504, 21.666], [7.036, 7.927, 19.892], [9.089, 2.503, 23.054], [3.874, 5.899, 19.565], [-0.05, 0.328, 16.457], [4.99, 0.753, 23.485], [2.385, 9.408, 19.31], [7.797, 0.754, 23.418], [10.237, 0.753, 23.482], [9.09, 7.817, 16.847], [3.69, 3.591, 19.115], [7.8, 4.255, 23.431], [9.132, 4.521, 19.087], [6.42, 0.754, 21.953], [7.831, 2.511, 21.47], [2.892, 9.515, 16.169], [0.06, 6.005, 21.669], [10.242, 4.251, 23.484], [6.577, 5.044, 14.17], [1.174, 0.753, 21.96], [9.089, 6.001, 23.056], [9.341, 0.572, 20.045], [9.312, 9.402, 15.459], [6.423, 7.753, 21.952], [2.312, 6.17, 18.513], [1.952, 2.642, 18.525], [1.296, 4.228, 17.282], [8.021, 2.473, 15.922], [2.582, 2.5, 21.479], [9.368, 2.473, 19.532], [5.304, 2.504, 21.665], [9.229, 9.105, 19.821], [0.937, 3.929, 19.839], [8.419, 8.854, 12.081], [2.514, 4.511, 12.981], [7.592, 2.508, 18.488], [8.521, 6.784, 14.912], [2.76, 2.674, 14.052], [8.299, 7.142, 10.662], [6.457, 10.344, 13.658], [5.502, 2.085, 14.721], [5.688, 6.221, 15.969], [4.047, 10.068, 14.605], [1.482, 1.09, 13.207], [5.562, 2.759, 17.194], [7.421, 5.892, 19.039], [9.11, 4.213, 14.189], [7.953, 8.711, 14.097], [6.253, 4.562, 11.86], [9.227, 9.602, 17.891], [5.576, 8.613, 18.576], [8.091, 6.014, 12.425], [3.911, 4.783, 15.845]]}, "notes_on_the_results": {"known_limit": "Where our DFT code holds a lanthanide's 4f shell in the core, it uses pslibrary's PAW files with an added f projector. That projector was set by agreement with VASP, so a repeat in VASP isn't wholly independent. "}, "run_times": ["melt and quench of 2 cells with the learned potential PET-MAD, 64 runs (164 atoms): 2,231 to 6,120 s each on 4 vCPUs (AMD EPYC, Intel Xeon).", "r²SCAN relaxation in our DFT code, 128 runs (164 atoms): 119 to 1,340 s each on 16 vCPUs (AMD EPYC, Intel Xeon).", "HSE06 single point in our DFT code, 4 runs (164 atoms): 562 to 1,025 s each on 16 vCPUs (AMD EPYC, Intel Xeon)."]}